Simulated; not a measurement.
{"step": "Si–H → bare Si + H on a nearby anion", "site": "a dangling bond on Si, backed by three N", "place": "5.1 Å into the amorphous Si₃N₄ from interface 2, the N face, (000-1), of GaN under Si₃N₄", "stack": "Si₃N₄ on the polar faces of GaN", "series": ["the step X–H → bare X + H on a nearby anion (X is the site's own atom), at the dangling bonds in a stack of Si₃N₄ on the polar faces of GaN", "X–H → bare X + H on a nearby anion (X is the site's own atom), at the dangling bond that H166 leaves in a stack of Si₃N₄ on the polar faces of Al₀.₂₅Ga₀.₇₅N, and in stacks of the same bonding, by the channel's share of Al"], "model": "The clean cell has 292 atoms and is 11.5 × 11.5 Å in the plane. It repeats 12 Å of GaN and 11 Å of amorphous Si₃N₄, with no vacuum. In the plane the GaN has r²SCAN's lattice constant (a = 3.184 Å). The film is one small network of about 3.0 g/cm³, which stands in for the glass. 10% of its atoms are H, which its band edges and permittivity leave out. Interface 1 has 13 Ga–N bonds to the film. Interface 2 has seven N–Si bonds to the film, with three threefold N atoms left unbonded to it. Both faces' bonding was chosen by counting electrons, to fill every bond and to offset the crystal's polarisation. In r²SCAN the highest filled level, which lies mostly on N in the film, is 0.4 eV over the channel's valence edge. The cell has one twofold N atom, five fourfold N atoms and one fivefold Si atom. The cell is one of 48 networks that were annealed by switching bonds under a model of springs, with 21 H atoms on chosen sorts of site. The learned potential PET-MAD relaxed the lowest, and r²SCAN chose among eight for a low energy, a clean gap, a small field in the channel and a usual density. The cell was aged until 47 anneals and pushes with PET-MAD proposed nothing that r²SCAN put 0.01 eV lower. r²SCAN then relaxed its atoms and its period. A real interface has many local structures, and this is only one.", "method": "Plane-wave PAW DFT in our DFT code, with waves that fade out about a cutoff of 510 eV and end at 561, the one k-point (¼, ¼, ¼) and 0.01 eV of Gaussian smearing. A model of springs sketched routes for this step, with its possible partners and the sides from which they meet. A learned potential followed those, and proposed 4 routes. The meta-GGA r²SCAN took a single point at each one's top, and relaxed the ends of the lowest 2, with all atoms free in a fixed lattice. It ran a climbing-image nudged elastic band of five inner images on 1 of them. The screened hybrid HSE06 then relaxed that route's ends and band again. The values in the double range-separated hybrid HISS are single points on HSE06's structures. The values in the GGA RPBE are single points on r²SCAN's structures. The periodic images of each stage's fitted dipole are removed by this study's own model of layered dielectrics. Every functional's start, top and end were solved with a search for lower electronic states. This is one step at one site of one model, and another mechanism can be lower. The energies have no vibrations, tunnelling or temperature.", "known_errors": "Against 10 measured activation energies of H₂'s reaction with dangling bonds and of the H's loss, with zero-point terms, HSE06 was 0.35 eV off on average (16% of their size). That missed our marks, but beat predicting no change between like cases. The others' mean misses were: HISS 0.36 eV (17%), r²SCAN 0.39 eV (18%). At the Si and Ge of a channel, its barriers counted from H₂ in the gas were on average 0.33 eV too low (21%), and its energies to free an H atom 0.48 eV too high (18%). Some of the measured barriers count from H₂ dissolved in the oxide, which could move that first error by 0.1 eV (6%) either way. Those are all in Si, SiGe, SiC or SiO₂, and no other material's, passivant's or step's energy was checked. In 162 cases drawn at random, a wider search from another seed found a top over 0.1 eV lower in r²SCAN for 11, by up to 1.05 eV (65% of its barrier). In 124 cases, VASP's r²SCAN barrier on the same structures differed by 0.01 eV on average (0.9%).", "notes": ["In HSE06 the path passes a well of at least 0.42 eV, so it is more than one step, and only one of its tops was climbed."], "conventions": "The reaction energy is the end's less the start's. Each is this route's own local minimum, with the reactants or the products side by side, and their lowest form can lie well under it. Atoms keep their numbers in the clean stack, but for added ones and the site's own H, which follow those, and z runs across the layers. Each near atom is given in one periodic image, so a bond may cross the cell's edge. An IAO charge is an atom's charge in our DFT code's intrinsic atomic orbitals.", "bonds_in_HSE06": {"broken": ["Si165–N252", "Si165–H293"], "formed": ["N252–H293"]}, "barrier_eV": {"HSE06": 2.05, "HISS": 2.32, "r²SCAN": 2.04, "RPBE": 1.84}, "reverse_barrier_eV": {"HSE06": 0.65, "HISS": 0.73, "r²SCAN": 0.59, "RPBE": 0.61}, "reaction_energy_eV": {"HSE06": 1.4, "HISS": 1.59, "r²SCAN": 1.45, "RPBE": 1.23}, "agreement_of_the_functionals": {"spread_of_the_barrier": "0.48 eV, or 23% of HSE06's barrier", "all_give_the_reaction_energy_one_sign": true}, "paths": {"HSE06": {"distance_along_it_angstrom": [0.0, 1.06, 2.28, 3.06, 4.26, 5.09, 6.6], "uncorrected_energy_eV": [0.0, 0.44, 1.91, 1.49, 1.62, 2.05, 1.4], "lengths_angstrom": {"Si165–N252": [1.74, 1.74, 1.78, 1.83, 1.87, 2.0, 2.26], "Si165–H293": [1.47, 1.47, 1.64, 2.17, 2.31, 2.31, 2.72], "N252–H293": [2.63, 2.62, 2.45, 2.71, 1.93, 1.31, 1.02]}}, "r²SCAN": {"distance_along_it_angstrom": [0.0, 1.34, 2.76, 3.91, 4.77, 5.57, 6.47], "uncorrected_energy_eV": [0.0, 0.54, 1.58, 1.71, 2.04, 1.65, 1.45], "lengths_angstrom": {"Si165–N252": [1.75, 1.74, 1.83, 1.86, 2.0, 2.13, 2.33], "Si165–H293": [1.47, 1.46, 2.02, 2.22, 2.32, 2.49, 2.79], "N252–H293": [2.64, 2.59, 2.6, 1.99, 1.31, 1.03, 1.02]}}}, "hydrogen's_vibrations_in_r²SCAN": {"moving_atoms_with_all_others_held": ["H293"], "harmonic_modes_per_cm": {"start": [840, 852, 2252], "top": ["1296i", 1324, 1531], "end": [825, 1120, 3329]}, "zero_point_energy_to_add_eV": {"barrier": {"H": -0.067, "D": -0.048}, "reverse_barrier": {"H": -0.15, "D": -0.106}, "reaction_energy": {"H": 0.082, "D": 0.058}}}, "rates": {"about": "Estimates as (kT/h) exp(−barrier/kT), with any zero-point term above, and with no entropy or tunnelling. They are for atoms that already lie as at that end, so the supply of a reactant isn't in them. A barrier under 0.15 eV has none, nor has a path with no top between its ends, or an end that is held or that lies over a dip. The isotope ratio is from the harmonic partition functions of the modes above. An error of 0.1 eV is a factor of 18 at 125 °C, and of 6 at 400 °C.", "forward at 125 °C": {"log10_per_second": {"HSE06": -12.2, "HISS": -15.6, "r²SCAN": -12.1, "RPBE": -9.5}, "spread_in_decades": 6.1, "rate_over_that_with_D_for_every_moving_H": 2.0}, "forward at 400 °C": {"log10_per_second": {"HSE06": -1.7, "HISS": -3.7, "r²SCAN": -1.6, "RPBE": -0.1}, "spread_in_decades": 3.6, "rate_over_that_with_D_for_every_moving_H": 1.7}, "reverse at 125 °C": {"log10_per_second": {"HSE06": 6.6, "HISS": 5.6, "r²SCAN": 7.3, "RPBE": 7.1}, "spread_in_decades": 1.7, "rate_over_that_with_D_for_every_moving_H": 3.9}, "reverse at 400 °C": {"log10_per_second": {"HSE06": 9.4, "HISS": 8.8, "r²SCAN": 9.9, "RPBE": 9.7}, "spread_in_decades": 1.1, "rate_over_that_with_D_for_every_moving_H": 2.4}}, "electrons_in_HSE06": {"gap of GaN, eV": 3.21, "start": {"iao_charges": {"H293": -0.13, "Si165": 1.24, "N252": -1.12}}, "top": {"iao_charges": {"H293": 0.29, "Si165": 0.64, "N252": -0.99}, "localised orbitals over the valence edge of GaN": [{"eV": 1.68, "spin": "both", "filling": 1.0, "largest_shares": {"Si165": 0.5}}]}, "end": {"iao_charges": {"H293": 0.3, "Si165": 0.68, "N252": -0.95}, "localised orbitals over the valence edge of GaN": [{"eV": 1.09, "spin": "both", "filling": 1.0, "largest_shares": {"Si165": 0.46, "N252": 0.08, "N257": 0.08}}]}}, "ends_in_HSE06": {"start": [{"atom": "H293", "bonds_angstrom": {"Si165": 1.472}}, {"atom": "Si165", "bonds_angstrom": {"H293": 1.472, "N287": 1.69, "N257": 1.71, "N252": 1.744}, "bond_angles_degrees": [98.8, 104.7, 109.3, 112.3, 115.6, 115.8]}, {"atom": "N252", "bonds_angstrom": {"Si212": 1.695, "Si165": 1.744, "Si230": 1.782}, "bond_angles_degrees": [104.8, 113.2, 123.1]}], "end": [{"atom": "H293", "bonds_angstrom": {"N252": 1.018}}, {"atom": "Si165", "bonds_angstrom": {"N287": 1.739, "N257": 1.772}, "bond_angles_degrees": [92.6]}, {"atom": "N252", "bonds_angstrom": {"H293": 1.018, "Si212": 1.749, "Si230": 1.769}, "bond_angles_degrees": [101.7, 114.1, 117.5]}]}, "near_atoms_in_HSE06_angstrom": {"start": {"H293": [0.47, 0.15, -2.66], "N252": [1.16, 0.96, -0.25], "N273": [-0.91, -1.0, -0.32], "H168": [-0.85, 0.21, 2.06], "Si165": [1.59, 0.09, -1.7], "Si212": [0.16, 2.22, -0.78], "Si227": [-2.06, 0.37, -0.68], "N271": [-1.44, 2.02, -0.23], "N248": [1.02, -1.6, 1.68], "Si189": [0.77, -1.86, -0.06], "Si167": [-0.55, -1.19, 2.44], "N257": [2.02, -1.48, -1.16], "Si230": [2.35, 1.47, 0.97], "N239": [-2.28, 0.79, -2.4], "N246": [3.21, 0.12, 1.86], "N247": [0.74, 2.86, -2.35], "N287": [3.06, 0.53, -2.41], "N237": [0.3, 3.85, -0.18], "N173": [1.86, 2.84, 1.82], "N260": [3.56, 1.87, -0.18], "Si233": [4.23, 0.61, -1.12], "Si210": [3.72, -2.01, -1.45], "N236": [-1.64, -1.08, -4.41], "Si202": [0.7, 2.68, -4.06], "H170": [2.71, -0.8, -4.14], "N284": [-0.65, 1.74, -4.59]}, "top, those over 0.1 Å from the start": {"H293": [0.0, 0.0, 0.0], "N252": [1.0, 0.83, -0.13], "N273": [-1.08, -0.74, -0.26], "H168": [-0.48, 0.14, 2.07], "Si165": [1.33, -0.05, -1.89], "Si227": [-2.22, 0.48, -0.71], "N271": [-1.51, 2.08, -0.29], "N248": [1.18, -1.84, 1.67], "Si189": [1.33, -2.42, 0.04], "Si167": [-0.41, -1.28, 2.45], "N239": [-2.42, 0.86, -2.43], "N287": [2.94, 0.49, -2.4], "N260": [3.42, 1.86, -0.19], "Si233": [4.09, 0.59, -1.13]}, "end, those over 0.1 Å from the start": {"H293": [0.39, 0.46, 0.48], "N252": [1.12, 0.99, 0.01], "Si165": [1.38, 0.0, -2.01], "Si230": [2.41, 1.55, 1.08], "N173": [1.96, 2.96, 1.89], "Si233": [4.13, 0.59, -1.13]}}, "run_times": ["r²SCAN relaxation in our DFT code (292 atoms): 60 s on 16 vCPUs (AMD EPYC).", "r²SCAN single point with a search for lower states in our DFT code, 4 runs (292 atoms): 124 to 526 s each on 16 vCPUs (AMD EPYC, AMD EPYC 9755, Intel Xeon).", "sketches of the reaction's routes from a model of springs: 4 s on 2 vCPUs (AMD EPYC).", "searches for saddles and their ends with a learned potential, and not DFT (292 atoms): 60 s on one shared H100.", "r²SCAN single point in our DFT code, 4 runs (292 atoms): 42 to 104 s each on 16 vCPUs (AMD EPYC, AMD EPYC 9755, Intel Xeon).", "r²SCAN relaxation of a reaction's end in our DFT code, 4 runs (292 atoms): 132 to 219 s each on 16 vCPUs (Intel Xeon, Intel Xeon 6975P-C).", "r²SCAN elastic band in our DFT code (292 atoms): 1,736 s on 16 vCPUs (Intel Xeon).", "HSE06 relaxation in our DFT code (292 atoms): 520 s on 16 vCPUs (AMD EPYC).", "HSE06 single point with a search for lower states in our DFT code (292 atoms): 599 s on 32 vCPUs (AMD EPYC).", "HSE06 relaxation of a reaction's end in our DFT code, 2 runs (292 atoms): 15 to 20 s each on one H100.", "HSE06 elastic band in our DFT code (292 atoms): 130 s on one H100.", "HSE06 single point with a search for lower states in our DFT code, 3 runs (292 atoms): 39 to 49 s each on one H100.", "HISS single point with a search for lower states in our DFT code, 3 runs (292 atoms): 55 to 71 s each on one H100.", "HISS single point with a search for lower states in our DFT code (292 atoms): 620 s on 32 vCPUs (AMD EPYC).", "RPBE single point with a search for lower states in our DFT code, 4 runs (292 atoms): 113 to 188 s each on 16 vCPUs (AMD EPYC, Intel Xeon 6975P-C).", "r²SCAN displacements of hydrogen in our DFT code, 3 runs (292 atoms): 169 to 405 s each on 16 vCPUs (AMD EPYC, Intel Xeon)."]}